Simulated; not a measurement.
{"formula": "V6O7F5", "space_group": "P1", "property": "effective masses", "method": {"name": "r²SCAN+U without spin–orbit coupling or phonons, as the bare bands' conductivity masses, averaged over each edge's carriers at 300 K", "program": "The DFT code and BoltzTraP2 26.3.1"}, "notes": ["A carrier's mass is the harmonic mean over directions.", "The distance to the next band is the least at one k-point, among the states within 0.1 eV of the edge.", "A density-of-states mass is that of one band with both spins which would hold as many carriers.", "The moments are held in their order, which a real crystal may have lost at 300 K. Another order, even of nearly the same energy, can halve or double a heavy mass.", "These masses can depend strongly on the U, and with the same U two codes differed by a quarter in one of our tests. Real carriers in such a crystal may hop as small polarons, which are left out.", "Coordinates of k are in the reciprocal axes of the conventional cell.", "The remaining notes are on the crystal's structure and ground state.", "In our tests on oxides, the gap in r²SCAN with a U missed measured ones by 0.5 eV on average, and was about as often too wide as too narrow.", "r²SCAN+U can choose the wrong magnetic order, or give one to a crystal that really has none."], "caution": "Some of these results are doubtful; see the notes after them.", "values": {"electron_mass_mₑ": 3.0, "electron_masses_by_direction_mₑ": {"at 18° from b": 1.6, "at 8° from a": 3.9, "at 17° from the normal to the ab plane": 8.3}, "electron_density_of_states_mass_mₑ": 2.2, "effective_density_of_conduction_states_at_300_K_per_cm3": 8.1e+19, "conduction_bottom_at": "Γ", "distance_to_the_next_conduction_band_of_its_spin_eV": 0.23, "distance_to_the_conduction_bottom_of_the_other_spin_eV": 1.44, "hole_mass_mₑ": 2.3, "hole_masses_by_direction_mₑ": {"at 6° from the normal to the bc plane": 1.3, "at 3° from the normal to the ab plane": 3.6, "at 5° from b": 4.3}, "hole_density_of_states_mass_mₑ": 1.6, "effective_density_of_valence_states_at_300_K_per_cm3": 4.9e+19, "valence_top_at": "zone-boundary point k = (0, 0.5, 0)", "distance_to_the_next_valence_band_of_its_spin_eV": 0.15, "distance_to_the_valence_top_of_the_other_spin_eV": 2.51}, "structure": {"cell": {"a": 4.632, "b": 5.515, "c": 7.575, "alpha": 85.55, "beta": 89.88, "gamma": 88.77}, "sites": [["V", "1a", 0, 0, 0], ["V", "1a", 0.0036, 0.6543, 0.3345], ["V", "1a", 0.0254, 0.3421, 0.645], ["V", "1a", 0.4716, 0.8226, 0.6722], ["V", "1a", 0.5308, 0.1824, 0.333], ["V", "1a", 0.5613, 0.5252, 0.9808], ["O", "1a", 0.2189, 0.6383, 0.5535], ["O", "1a", 0.3091, 0.8006, 0.9059], ["O", "1a", 0.318, 0.1321, 0.5601], ["O", "1a", 0.7085, 0.2164, 0.0901], ["O", "1a", 0.7266, 0.5341, 0.7624], ["O", "1a", 0.814, 0.7112, 0.1022], ["O", "1a", 0.8144, 0.3735, 0.4218], ["F", "1a", 0.2117, 0.9686, 0.2365], ["F", "1a", 0.2162, 0.3046, 0.8904], ["F", "1a", 0.3157, 0.4724, 0.2155], ["F", "1a", 0.7131, 0.8709, 0.4405], ["F", "1a", 0.8142, 0.0331, 0.759]], "relaxed_in": "r²SCAN+U (U = 1 eV on V)", "starting_structure": "a calculated one from the Materials Project"}, "ground_state": {"method": "r²SCAN+U", "program": "dft", "energy_above_hull_meV_per_atom": 28, "magnetic_order": "ferromagnetic"}, "notes_on_the_results": {"notes": ["The gap of these bands, 0.29 eV, is well under HSE06's, 1.54, but HSE06 can overstate the gaps of such compounds, so either may be the nearer.", "The real crystal may be a metal, without these band edges."], "on_the_method": {"known_error": "We have no test on magnets or on bands as narrow as its electrons', whose masses depend strongly on the functional and the U, and whose real carriers often hop as small polarons."}}, "run_times": {"this_property": ["r²SCAN+U single point with band energies, 5 runs (18 atoms, 192 k-points, spin-polarised): from 25 s (bands at 146 k-points) to 2.1 min (bands at 320 k-points) on 16 vCPUs, summing to 6.1 min.", "BoltzTraP2, band interpolation and Boltzmann transport (18 atoms, 6 bands, 678 irreducible k-points): 13 s on 4 vCPUs (AMD EPYC).", "Together these used 98 vCPU-minutes."]}}